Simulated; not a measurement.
{"step": "Co(EtCp)2* → Co(cyclo[C(CHCH3)CHCHCHCH])(EtCp)* + H*", "abbreviations": {"EtCp": "ethylcyclopentadienyl, C7H9"}, "face": "CoSi₂(111)", "about": "Part of a network of reactions for the thermal atomic layer deposition of CoSi2 on itself. The slab was cut from the crystal at rev-vdW-DF2's lattice (a = 5.349 Å), and is 10.7 Å thick, with its lowest 50% of atoms held and Si outermost. In rev-vdW-DF2 it had the lowest surface energy of 18 endings of 9 low-index faces that aren't polar, each in its smallest cell, at chemical potentials midway between those of the film's equilibria with its two neighbouring solids. In rev-vdW-DF2's tests of this slab with Cl, CO and an adatom, a finer k-mesh than the energies' moved an energy of adsorption by up to 0.02 eV (1.6%), a wider cell (where the site was the same) by 0.01 eV (1.2%), and more held layers by 0.09 eV (7.5%), where the percentages are of those energies' mean size.", "method": "Plane-wave PAW DFT in our DFT code. rev-vdW-DF2 made the structures and vibrations, from starts that learned potentials proposed, and r²SCAN+rVV10, optB88-vdW and RPBE are single points on those structures. optB88-vdW is close kin to rev-vdW-DF2, so their agreement shows little, and RPBE has no dispersion, so it binds large fragments too weakly. A star marks what is adsorbed. Each fragment is alone in its cell on a clean face, where a film that grows is crowded and rough. Energies are electronic, with no zero-point energy unless they say so. The slab is Co48Si96, with its lowest 72 atoms held, in a cell of 1.49 nm² by 32.5 Å, with a dipole correction. Its k-mesh is 2×2 shifted for structures and 3×3 shifted for energies, which are extrapolated from a Gaussian smearing of 0.2 eV. Each energy had a search for lower electronic states. rev-vdW-DF2's also tested for a magnet, and the other methods have spin only where it found one. Wavenumbers are with the slab held still, so by the reduced mass the stretch of a bond to one of its atoms is too low, by up to about half where that atom is much the lighter. Reactants and products are each at their lowest found, and apart, from runs that aren't among those timed here. For a metal complex that any cycle doses, a whole silane, H2, O2, O3 and N2O, that is only among the forms in which it lands from the gas. Free molecules and solids were relaxed in rev-vdW-DF2 too, in cells and meshes of their own, and each method has one cutoff for them and the slab. Atoms count as bonded within 1.22 times the sum of their covalent radii plus 0.1 Å, and hollows of different stacking aren't told apart.", "search": "The learned potential PET-MAD began 18 scans and 40 guesses with the bonds half made, and refined the lowest, which it also tried at 24 other places. Another learned potential climbed from 32 copies of the lowest tops. DFT tried 4 of the lowest paths, and a lower one may exist. Moves between sites and conformers are taken to be faster than the step. One calculator jumped between all these structures, which is the likely cause of any warning on its trajectory's energy.", "known_errors": ["Against 15 barriers of small molecules on Ru, Rh, Ir and NiAl, derived from measurements (three are those of functionals that match molecular beams, one of them RPBE), the mean absolute error was 0.41 eV (46% of the mean size) in rev-vdW-DF2, 0.50 (55%) in r²SCAN+rVV10, 0.35 (39%) in optB88-vdW and 0.16 (18%) in RPBE. On average rev-vdW-DF2 put the 7 from the gas 0.56 eV (77%) too low, the 5 splittings on the surface 0.29 eV (31%) too low and the 3 recombinations 0.28 eV (22%) too high. In rev-vdW-DF2, 29 differences between them of over 0.2 eV (0.87 on average) were 58% off, and 86% had the right sign. So rev-vdW-DF2 missed our pass mark (0.2 eV and 25%, with differences under 50% off and 85% right in sign). RPBE met it. Trends between faces are barely tested. No measured case had a halogen, a precursor or a large ligand, or was on Mo or a silicide.", "In all 26 whole reactions that were checked against tabulated enthalpies (of metal halides, carbonyls and RuO₄), all four methods put the way from the gaseous precursor to the film too far uphill, by a mean 1.6 to 1.9 eV a molecule (47% to 57% of the mean size). Their spread doesn't show this error, and how it's shared among the steps is unknown.", "A random 162 steps were searched again on PET-MAD alone, about three times as hard and from another seed. In rev-vdW-DF2 its top was over 0.1 eV lower (about 14% of a typical barrier) in 24, and that much higher in 11. Only 10 of the lower ones were converged saddles that lead to the products, and those were at most 0.5 eV lower.", "As a test of the program alone, VASP made r²SCAN+rVV10 single points on the same structures for 1099 steps of smaller fragments without spin. Its barriers differed from our DFT code's by a mean 0.004 eV (0.6% of their mean size), and by at most 0.03."], "outcome": "The top is a saddle that was converged on DFT's forces, with a negative curvature along its mode. DFT relaxations from its two sides gave the structures before and after it. Those could stop at 0.05 eV/Å, so either may be a shelf and no true minimum.", "top_above_the_reactants_eV": {"rev-vdW-DF2": 1.3, "r²SCAN+rVV10": 1.34, "optB88-vdW": 1.38, "RPBE": 1.59, "range": "0.29 eV, 21% of their mean size (0.08 eV without RPBE)"}, "top_above_the_free_molecule_eV": {"rev-vdW-DF2": -0.55, "r²SCAN+rVV10": -0.62, "optB88-vdW": -0.57, "RPBE": 1.03, "range": "1.65 eV, 238% of their mean size (0.07 eV without RPBE)", "signs": "differ, but only by RPBE's"}, "reaction_energy_eV": {"rev-vdW-DF2": 0.01, "r²SCAN+rVV10": -0.13, "optB88-vdW": 0.1, "RPBE": 0.29, "range": "0.42 eV, 317% of their mean size (0.23 eV without RPBE)", "signs": "differ"}, "rates": {"about": "By transition-state theory, at kT/h over the highest in free energy of the top and the two sides, with no tunnelling, diffusion or count of equivalent paths. Where two fragments meet, a constant is per site, and is to be multiplied by both coverages. The adsorbate's atoms vibrate harmonically on a rigid slab, with imaginary modes and those under 50 cm⁻¹ raised to that, which understates the entropy of what is loosely bound.", "°C": [200, 300, 400], "forward": {"rev-vdW-DF2_zero_point_change_to_the_top_eV": -0.23, "rev-vdW-DF2_prefactor_over_the_top_at_300_°C_per_s": "2.1e+12", "log10_rate_constant_per_s": {"rev-vdW-DF2": [0.9, 2.9, 4.4], "r²SCAN+rVV10": [0.4, 2.6, 4.1], "optB88-vdW": [0.0, 2.2, 3.8], "RPBE": [-2.3, 0.3, 2.2], "range": [3.2, 2.6, 2.2], "range_without_RPBE": [0.9, 0.7, 0.6]}}, "backward": {"rev-vdW-DF2_zero_point_change_to_the_top_eV": -0.1, "rev-vdW-DF2_prefactor_over_the_top_at_300_°C_per_s": "1.4e+13", "log10_rate_constant_per_s": {"rev-vdW-DF2": [0.4, 2.7, 4.3], "r²SCAN+rVV10": [-1.5, 1.2, 3.0], "optB88-vdW": [0.5, 2.8, 4.4], "RPBE": [0.3, 2.6, 4.3], "range": [2.0, 1.6, 1.4], "range_without_RPBE": [2.0, 1.6, 1.4]}}, "from_the_gas": {"about": "Of an ideal gas that is trapped at every collision, and then either leaves or takes this step, on 15 sites a nm².", "collisions_per_site_and_s_at_10_Pa": [5200.0, 4700.0, 4300.0], "log10_chance_per_collision": {"rev-vdW-DF2": [-0.3, -1.2, -1.9], "r²SCAN+rVV10": [-0.1, -0.7, -1.4], "optB88-vdW": [-0.3, -1.1, -1.8], "RPBE": [-16.9, -15.1, -13.7], "range": [16.8, 14.4, 12.3], "range_without_RPBE": [0.2, 0.5, 0.5]}}}, "in_rev-vdW-DF2": {"apart": {"Co(EtCp)2*": "no bond to the slab", "Co(cyclo[C(CHCH3)CHCHCHCH])(EtCp)*": "C to 1 Si", "H*": "H to 1 Co and 1 Si"}, "along_the_path": {"before": {"eV_against_the_top_on_the_structures_mesh": -1.11, "parting_C22–H23_Å": 1.11, "bonded": "no bond to the slab"}, "top": {"eV_against_the_top_on_the_structures_mesh": 0.0, "parting_C22–H23_Å": 1.86, "bonded": "H to 1 Co and 1 Si; C to 1 Si"}, "after": {"eV_against_the_top_on_the_structures_mesh": -0.02, "parting_C22–H23_Å": 2.23, "bonded": "H to 1 Co and 1 Si; C to 1 Si"}}, "at_the_top": {"bonds_to_the_slab_Å": {"H23–Co(s)": [1.68], "H23–Si(s)": [1.81], "C32–Si(s)": [2.09]}, "own_bonds_Å": {"C2–C6": 1.53, "Co1–C9": 2.06, "C6–C9": 1.5, "Co1–C10": 2.04, "C9–C10": 1.44, "Co1–C12": 2.06, "C10–C12": 1.43, "Co1–C14": 2.05, "C12–C14": 1.43, "Co1–C16": 2.05, "C9–C16": 1.43, "C14–C16": 1.44, "C18–C22": 1.49, "Co1–C25": 2.12, "C22–C25": 1.4, "Co1–C26": 2.02, "C25–C26": 1.45, "Co1–C28": 2.0, "C26–C28": 1.43, "Co1–C30": 1.99, "C28–C30": 1.43, "C25–C32": 1.51, "C30–C32": 1.48}, "bader_charge_e": -0.28, "bader_charges_e": {"Co1": 0.68, "C2": 0.03, "C6": 0.07, "C9": -0.08, "C10": -0.12, "C12": -0.09, "C14": -0.11, "C16": -0.12, "C18": 0.03, "C22": -0.04, "C25": -0.09, "C26": -0.11, "C28": -0.1, "C30": -0.12, "C32": -0.38}, "work_function_eV": {"clean": 5.15, "with_it": 3.69}, "d_band_centre_of_the_bonded_atoms_when_clean_eV": -1.25, "largest_move_of_a_slab_atom_Å": 0.07, "wavenumbers_cm-1": "260i 20 32 41 52 61 81 93 97 133 172 181 189 193 223 238 269 306 331 372 381 409 438 446 491 540 564 577 588 622 626 687 707 766 790 797 812 815 822 833 843 847 855 861 875 891 896 944 969 978 1004 1009 1030 1032 1037 1040 1044 1048 1060 1077 1177 1188 1197 1214 1250 1266 1292 1300 1340 1349 1362 1369 1372 1376 1381 1414 1419 1425 1444 1452 1462 1485 2893 2907 2949 2951 2952 2996 3012 3018 3020 3028 3101 3114 3122 3127 3129 3138 3148", "structure_Å": "Co1 0.00 0.00 4.34; C2 -2.39 -2.93 4.14; H3 -2.13 -2.45 3.18; H4 -2.65 -3.98 3.92; H5 -3.29 -2.44 4.54; C6 -1.22 -2.87 5.13; H7 -1.50 -3.41 6.05; H8 -0.35 -3.40 4.72; C9 -0.80 -1.48 5.53; C10 0.52 -1.11 5.97; H11 1.38 -1.77 6.01; C12 0.52 0.28 6.32; H13 1.37 0.86 6.66; C14 -0.79 0.79 6.06; H15 -1.12 1.82 6.17; C16 -1.60 -0.30 5.58; H17 -2.64 -0.23 5.27; C18 -2.63 2.49 3.01; H19 -3.12 1.57 2.67; H20 -2.83 2.59 4.10; H21 -3.12 3.35 2.52; C22 -1.15 2.48 2.77; H23 -1.32 2.59 0.92; H24 -0.62 3.41 3.02; C25 -0.37 1.32 2.72; C26 1.02 1.20 3.08; H27 1.66 2.03 3.39; C28 1.42 -0.17 2.95; H29 2.42 -0.57 3.14; C30 0.26 -0.92 2.60; H31 0.25 -2.00 2.44; C32 -0.79 0.00 2.11; H33 -1.83 -0.32 2.23; Co(s) -1.74 2.06 -0.62; Si(s) -0.63 3.97 -0.03; Si(s) -0.65 0.12 0.02"}}, "notes": ["Co(EtCp)2* is taken as it lands from the gas, with no full bond from its Co to the slab. A form with one may be much lower, and may be the one in which it lands on another face.", "Whatever has over nine atoms other than H is in a wider cell than the rest. Each energy is taken against its own cell's clean slab."], "run_times": ["a search for a fragment's poses with the learned potential PET-MAD (177 atoms): 1,733 s on 16 vCPUs (AMD EPYC).", "a search for a step's saddles with the learned potential PET-MAD (177 atoms): 3,114 s on 16 vCPUs (AMD EPYC).", "rev-vdW-DF2 search for a saddle and its ends in our DFT code, with the learned potential PET-MAD choosing the steps, 2 runs (177 atoms): 1,763 to 2,132 s each on 16 vCPUs (AMD EPYC).", "rev-vdW-DF2 relaxation of a slab in our DFT code (144 atoms): 66 s on 16 vCPUs (AMD EPYC).", "rev-vdW-DF2 single point on a slab in our DFT code, with a search for lower electronic states, 3 runs (144 to 177 atoms): 60 to 1,270 s each on 16 vCPUs (AMD EPYC).", "r²SCAN+rVV10 single point on a slab in our DFT code, with a search for lower electronic states, 2 runs (144 to 177 atoms): 390 to 393 s each on 16 vCPUs (AMD EPYC).", "optB88-vdW single point on a slab in our DFT code, with a search for lower electronic states, 2 runs (144 to 177 atoms): 122 to 237 s each on 16 vCPUs (AMD EPYC, Intel Xeon).", "RPBE single point on a slab in our DFT code, with a search for lower electronic states, 2 runs (144 to 177 atoms): 95 to 139 s each on 16 vCPUs (AMD EPYC, Intel Xeon).", "searches for saddles and their ends with a learned potential, and not DFT (177 atoms): 14 s on one shared H100.", "rev-vdW-DF2 force constants of an adsorbate by finite differences in our DFT code, 6 runs (177 atoms): 922 to 2,571 s each on 16 vCPUs (AMD EPYC, Intel Xeon)."]}